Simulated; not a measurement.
{"formula": "BaOs2F12", "space_group": "P-1", "property": "one free layer's structure and bands, and the energy to peel it off the crystal", "method": {"name": "r²SCAN+rVV10, with HSE06 for the gap that is marked so", "program": "dft", "known_error": "Layers with moments or a Hubbard U are all but untested against measurement, and in our tests of r²SCAN+rVV10 on others its exfoliation energies lay within the wide scatter of measurements for three crystals and 35% under the one measurement for a fourth, the gaps of 11 monolayers were on average a fifth narrower than tunnelling spectra give on a substrate (which itself narrows them), and the ionisation energies of three dichalcogenides were within 0.15 eV of the usual values on a substrate, so that with the narrow gaps their affinities came out 0.4 to 0.6 eV too large, while wide-gap BN's ionisation energy was 1.5 eV too small. Those tests were all without HSE06."}, "notes": ["The gap is called direct or indirect in the zone of the layer's magnetic cell.", "X lies along the layer's a, and Y along its b.", "The layer's other figures leave out spin–orbit coupling.", "The free layer keeps the order of spins that it has within the crystal, and no other was tried.", "The shortest contact between the crystal's layers is F–F.", "The layer was relaxed with about 14 Å of vacuum between its images, keeping its symmetry, and wasn't tested for distortions or unstable vibrations. Its cell is converged to about 0.3% by its stress, with any steps made between relaxations in fixed cells.", "The space group and the ground state are the bulk crystal's, as are the sizes of the errors in the later notes, though their warnings about the method hold for the layer too.", "The remaining notes are on the crystal's structure and ground state.", "Without a U, the gap in r²SCAN+rVV10 of a compound with moments on an open d shell can be several times too narrow.", "With spin–orbit coupling a gap in r²SCAN+rVV10 is usually too narrow, so it needn't be nearer the real one than the gap without.", "The magnetic orders were compared without spin–orbit coupling, which is strong on Os, and can change which is lowest.", "r²SCAN+rVV10 can choose the wrong magnetic order, or give one to a crystal that really has none."], "caution": "Some of these results are doubtful; see the notes after them.", "values": {"exfoliation_energy_meV_per_Å2": 17.1, "exfoliation_energy_meV_per_atom": 27, "layer_band_gap_eV": 2.21, "layer_gap_is_direct": true, "layer_valence_top_at": "Y", "layer_conduction_bottom_at": "Y", "layer_band_gap_hse06_eV": 3.76, "layer_band_gap_with_spin_orbit_eV": 1.83, "layer_ionisation_energy_eV": 8.69, "layer_electron_affinity_eV": 6.48, "layer_magnetic_order": "antiferromagnetic", "layer_thickness_between_outermost_nuclei_Å": 7.79, "layer_strain_when_freed_percent": {"least": -0.3, "greatest": 0.0}, "layer_spacing_in_the_crystal_Å": 8.66, "shortest_contact_between_layers_Å": 2.76}, "structure": {"free_layer": {"layer_group_in_its_standard_setting": "p-1", "cell": {"a": 6.441, "b": 7.34, "gamma": 90.04}, "columns": ["element", "x", "y", "height_Å", "moment_within_its_sphere_μB"], "atoms": [["Ba", 0.25, 0.25, 0.0, 0.0], ["Ba", 0.75, 0.75, 0.0, 0.0], ["Os", 0.3254, 0.7474, -2.405, 1.32], ["Os", 0.8254, 0.2474, -2.405, -1.32], ["Os", 0.1746, 0.7526, 2.405, -1.32], ["Os", 0.6746, 0.2526, 2.405, 1.32], ["F", 0.3148, 0.8934, -3.895, 0.19], ["F", 0.8148, 0.3934, -3.895, -0.19], ["F", 0.2402, 0.5447, -3.347, 0.17], ["F", 0.7402, 0.0447, -3.347, -0.17], ["F", 0.1094, 0.1922, -2.627, -0.12], ["F", 0.6094, 0.6922, -2.627, 0.12], ["F", 0.0473, 0.8044, -1.942, 0.11], ["F", 0.5473, 0.3044, -1.942, -0.11], ["F", 0.4228, 0.9469, -1.291, 0.07], ["F", 0.9228, 0.4469, -1.291, -0.07], ["F", 0.3493, 0.6024, -0.783, 0.07], ["F", 0.8493, 0.1024, -0.783, -0.07], ["F", 0.1507, 0.8976, 0.783, -0.07], ["F", 0.6507, 0.3976, 0.783, 0.07], ["F", 0.0772, 0.5531, 1.291, -0.07], ["F", 0.5772, 0.0531, 1.291, 0.07], ["F", 0.4527, 0.6956, 1.942, -0.11], ["F", 0.9527, 0.1956, 1.942, 0.11], ["F", 0.3906, 0.3078, 2.627, 0.12], ["F", 0.8906, 0.8078, 2.627, -0.12], ["F", 0.2598, 0.9553, 3.347, -0.17], ["F", 0.7598, 0.4553, 3.347, 0.17], ["F", 0.1852, 0.6066, 3.895, -0.19], ["F", 0.6851, 0.1066, 3.895, 0.19]], "relaxed_in": "r²SCAN+rVV10"}, "bulk_crystal": {"cell": {"a": 4.885, "b": 4.893, "c": 8.871, "alpha": 101.99, "beta": 92.09, "gamma": 97.3}, "sites": [["Ba", "1a", 0, 0, 0], ["Os", "2i", 0.3971, 0.3132, 0.7238], ["F", "2i", 0.1118, 0.4643, 0.8498], ["F", "2i", 0.1689, 0.9633, 0.6983], ["F", "2i", 0.2419, 0.3976, 0.55], ["F", "2i", 0.3204, 0.8436, 0.3801], ["F", "2i", 0.38, 0.3298, 0.2227], ["F", "2i", 0.4617, 0.7792, 0.0878]], "relaxed_in": "r²SCAN+rVV10", "starting_structure": "a calculated one from the Open Quantum Materials Database"}}, "ground_state": {"method": "r²SCAN+rVV10", "program": "dft", "energy_above_hull_meV_per_atom": 0, "magnetic_order": "antiferromagnetic"}, "notes_on_the_results": {"notes": ["Where the edges lie is less sure than the gap, since other valleys may come close.", "In HSE06, by the DFT code, at the same positions and without spin–orbit coupling, the layer's gap is 3.76 eV. The crystal's gap in HSE06 is 3.68 eV.", "In the DFT code's r²SCAN+rVV10, the layer's gap is 1.83 eV with spin–orbit coupling and 2.21 eV without. The run with the coupling was started with the spins along the layer's normal.", "The cell given is the layer's magnetic one, with 2 times the area of its chemical cell.", "The remaining notes are on the crystal's structure and ground state.", "The crystal's relaxation began in space group P1 with 15 atoms in the primitive cell, and ended within 0.03 Å of the higher symmetry of space group P-1."]}, "run_times": {"this_property": ["r²SCAN+rVV10 single point, 5 runs (30 atoms, spin-polarised): from 20 s (48 k-points) to 57 s (12 k-points, cell with vacuum) on 16 vCPUs (Intel Xeon), summing to 2.6 min.", "r²SCAN+rVV10 relaxation in a fixed cell, 5 runs (30 atoms, 12 k-points, spin-polarised, cell with vacuum): from 26 s (6 steps) to 45 s (5 steps) on 16 vCPUs (Intel Xeon), summing to 3.1 min.", "r²SCAN+rVV10 single point with band energies, 5 runs (30 atoms, spin-polarised, cell with vacuum): from 34 s (9 k-points, bands at 13 k-points) to 2.4 min (12 k-points, bands at 50 k-points) on 16 vCPUs (Intel Xeon), summing to 7.0 min.", "HSE06 single point with band energies (30 atoms, 9 k-points, bands at 3 k-points, spin-polarised, cell with vacuum): 89 s on 32 vCPUs (Intel Xeon).", "HSE06 single point with band energies (30 atoms, 24 k-points, bands at 2 k-points, spin-polarised): 2.2 min on 16 vCPUs (Intel Xeon).", "r²SCAN+rVV10+SOC single point with band energies, 2 runs (30 atoms, 9 k-points, cell with vacuum): 2.2 min (with a search for the band edges over many further k-points) and 4.1 min (bands at 13 k-points) on 16 vCPUs (Intel Xeon).", "Together these used 6.4 vCPU-hours."]}}